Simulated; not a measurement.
{"material": "amorphous SiO₂/largely crystalline HfO₂ with an oxide layer of Yb", "family": "dipole layers between amorphous silica and largely crystalline hafnia", "design": {"dopant": "Yb", "codopant": null, "share": 50}, "added_cations_1e14_per_cm2": {"Yb": 7.26}, "method": "Learned potentials made this structure. NEP89 quenched the two films, and PET-MAD relaxed them, and then, with every mass set to 25 u, melted the middle of the stack at 5000 K, held it at 3200 K for 4.5 ps, cooled it to 1400 K in 9 ps and then to 100 K, and relaxed it. r²SCAN in VASP at 420 eV (PAW, Γ point, dipole correction) then relaxed it for up to 12 steps, towards 0.12 eV/Å. Atoms tagged 0 stayed where the potentials put them, and those tagged 2 moved as one body. A threshold shift is the vacuum step of a blank, which is the same stack with a layer of HfO₂, less this stack's. The learned potential is poor for open 4f shells, so it melted Lu in place of Yb, and only the DFT relaxation tells the two apart. There Yb is trivalent, with its 4f electrons held in the core, so their levels are left out of the gap. Our DFT code has no PAW file of Eu, Gd or Yb with 4f in the core, so VASP calculated these cells. The undoped ones are our DFT code's.", "check_against_measurements": "This method missed its check: for six elements, differences between mean shifts were 0.32 V off, where 0.25 was allowed and predicting no change gives 0.44. That supports a large change's direction, and not its size. The other quantities are unchecked. No measured shift was compared for Yb.", "limits": "There is no silicon channel, gate metal or fixed charge, and the layer was put at the interface by hand. The potentials have no explicit long-range electrostatics. PET-MAD's energies favour large dipoles more than r²SCAN's do, so it probably exaggerates differences between layers. The slab's free faces can set its gap. The melt's height is fixed by an assumed volume for each oxide, which the added thickness mostly repeats.", "note": "This is one small glass. Its step scatters from glass to glass by 0.6 to 1.2 V, depending on the layer, so only the mean of many is a prediction. A state's shares are of its weight inside VASP's PAW spheres, and another division would give other shares.", "zero_of_the_shifts": "The blank only adds HfO₂ to HfO₂, which should shift nothing, yet its vacuum step lies 0.26 ± 0.05 V from that of the stack with no layer, for an unknown cause. So the zero of these shifts is unsure by about that much, and those from the blank were mostly more negative than the measured ones.", "threshold_shift_of_all_cells_V": {"mean": -0.272, "standard_error": 0.088, "cells": 127, "mean_from_the_stack_with_no_layer": -0.004}, "r2SCAN": {"vacuum_step_hafnia_less_silica_eV": -0.693, "slab_gap_eV": 4.322, "highest_filled_state_shares": {"O": 0.93, "Si": 0.0, "Hf": 0.05, "Yb": 0.01}, "lowest_empty_state_shares": {"O": 0.14, "Si": 0.0, "Hf": 0.86, "Yb": 0.0}, "threshold_shift_V": -0.93, "largest_force_left_eV_per_angstrom": 0.201, "dopants": {"Yb": {"effective_coordination_number": 5.25, "oxygen_bond_angstrom": 2.21, "share_of_its_oxygens_on_Si": 0.43, "share_of_its_oxygens_on_Hf": 0.57}}, "Si_O_Si_bridges": 43, "oxygens_on_one_Si": 11, "O_O_bonds": 0}, "structure_from_the_learned_potentials": {"cell_angstrom": [10.5, 10.5, 29.0], "elements": "O Si O Si O O O Si Si Si Si O O O O O O O Si O O O O O O O O Si Si O O O Si Si Si Si O O O O O Si O Si Si O O Si O O O Si Si Si O O Si O O O O O O O O O O Si Si O O Si O O O O Hf O Hf O Hf O O O O O O O Hf O O O O Hf O Hf Hf Hf Hf Hf O O O O O O O O Hf Hf O O O O O O O O Hf Hf O O Hf O Hf O O Hf O Hf O Hf O O Hf O Hf O Hf Hf O Hf O O O O O Yb O O O Yb O Yb Yb Yb O O O O Yb Yb Yb O", "tags": "11100011011101111000110011011101001011001111000111100000000100000100000112211211111112122112122122112222121111211122211212222222211211212212112211111111111111111111", "positions_angstrom": [[8.248, 7.004, 11.88], [2.972, 7.321, 16.505], [7.237, 4.739, 13.807], [8.991, 2.382, 6.347], [5.299, 9.043, 7.246], [9.316, 6.219, 5.261], [1.798, 0.605, 13.458], [8.489, 1.169, 11.699], [4.609, 7.704, 7.829], [2.477, 3.132, 11.188], [7.745, 3.938, 12.545], [1.781, 0.126, 10.507], [9.418, 9.768, 7.609], [9.936, 0.605, 11.986], [7.01, 5.456, 9.619], [4.75, 8.721, 11.803], [4.53, 4.931, 9.517], [3.86, 3.095, 8.134], [1.38, 1.75, 6.706], [6.755, 5.609, 5.254], [1.159, 2.319, 11.626], [4.738, 7.71, 9.452], [10.026, 8.776, 5.26], [5.055, 3.831, 5.995], [6.334, 4.076, 11.575], [6.205, 2.85, 9.318], [8.08, 2.36, 7.701], [3.931, 7.59, 10.916], [9.474, 6.029, 11.409], [0.895, 9.17, 12.293], [10.437, 7.407, 7.459], [8.044, 2.364, 12.738], [5.292, 5.45, 5.927], [2.692, 6.386, 6.278], [2.698, 0.956, 9.45], [8.342, 5.941, 8.887], [4.072, 6.273, 11.782], [9.606, 5.683, 9.809], [0.071, 2.704, 6.62], [8.96, 0.892, 5.643], [2.142, 4.219, 9.95], [1.079, 0.641, 11.961], [9.147, 4.569, 12.036], [0.912, 8.127, 11.074], [9.948, 10.167, 6.11], [8.339, 5.241, 7.446], [8.464, 3.611, 5.428], [7.304, 1.732, 8.931], [8.345, 1.571, 10.138], [2.393, 7.89, 10.487], [4.374, 6.518, 16.658], [4.161, 2.634, 6.612], [5.199, 0.071, 7.761], [8.218, 5.172, 5.827], [0.951, 0.298, 6.108], [2.693, 2.35, 5.941], [10.4, 7.28, 5.828], [2.547, 5.174, 7.371], [3.906, 0.121, 8.74], [10.357, 8.565, 9.871], [8.208, 7.57, 8.728], [5.4, 6.366, 7.294], [3.919, 6.022, 5.244], [6.625, 0.3, 8.469], [1.715, 1.569, 8.27], [3.43, 2.045, 10.404], [4.995, 1.237, 6.635], [9.597, 8.398, 8.458], [3.162, 4.442, 8.699], [3.12, 7.67, 7.172], [1.366, 6.71, 5.426], [5.949, 4.304, 9.964], [3.278, 3.535, 12.529], [1.67, 9.778, 23.752], [1.671, 6.28, 23.756], [10.199, 4.619, 17.724], [4.464, 4.379, 19.589], [1.669, 2.777, 23.752], [6.951, 0.04, 14.429], [10.37, 6.322, 20.172], [4.239, 8.177, 19.611], [0.204, 7.733, 18.08], [5.035, 2.586, 20.11], [2.083, 1.064, 18.697], [5.287, 9.818, 20.119], [4.075, 4.53, 21.743], [5.007, 6.307, 20.058], [9.325, 4.535, 21.741], [2.821, 8.028, 23.328], [9.9, 1.426, 17.901], [5.54, 6.684, 14.242], [9.329, 8.027, 21.743], [8.011, 6.24, 16.362], [2.818, 1.028, 23.325], [6.596, 1.03, 21.939], [10.256, 6.411, 16.671], [0.235, 9.778, 22.223], [5.486, 6.279, 22.227], [6.494, 6.336, 17.636], [9.269, 7.924, 19.499], [9.322, 1.034, 21.74], [1.35, 4.53, 21.938], [9.362, 9.782, 23.691], [9.36, 2.782, 23.692], [5.782, 8.12, 18.261], [9.363, 6.279, 23.698], [8.444, 8.827, 17.708], [5.042, 0.538, 14.089], [1.384, 9.641, 18.498], [9.324, 4.611, 19.582], [6.6, 4.531, 21.937], [7.59, 0.281, 19.019], [7.944, 3.188, 19.575], [2.874, 8.178, 17.927], [4.072, 1.029, 21.742], [6.922, 6.279, 23.755], [4.112, 9.78, 23.7], [10.389, 9.689, 19.915], [9.202, 10.413, 16.752], [8.067, 1.03, 23.324], [2.79, 9.569, 19.972], [4.112, 6.277, 23.696], [8.072, 8.029, 23.326], [1.355, 8.029, 21.936], [2.818, 4.527, 23.326], [6.919, 2.781, 23.753], [6.602, 8.028, 21.938], [5.482, 2.781, 22.226], [6.921, 9.778, 23.753], [8.904, 1.507, 19.677], [0.72, 9.926, 16.58], [5.483, 9.778, 22.227], [2.274, 2.785, 16.042], [2.864, 4.012, 18.594], [0.232, 2.78, 22.223], [1.847, 6.11, 16.42], [8.07, 4.53, 23.326], [1.346, 1.029, 21.936], [3.893, 0.872, 19.612], [0.234, 6.28, 22.227], [5.535, 4.591, 17.905], [6.303, 10.031, 17.651], [4.077, 8.035, 21.745], [4.109, 2.779, 23.695], [7.976, 6.28, 19.097], [10.056, 7.308, 14.925], [4.697, 0.612, 17.85], [3.359, 2.018, 14.267], [7.388, 0.768, 16.31], [2.801, 8.29, 15.202], [0.387, 6.716, 11.742], [6.871, 8.645, 11.454], [7.362, 0.08, 12.036], [7.709, 6.819, 14.285], [3.635, 4.419, 16.51], [4.694, 8.59, 14.107], [0.053, 2.944, 20.046], [6.042, 9.219, 15.752], [9.154, 10.126, 14.77], [4.562, 3.696, 14.841], [1.139, 2.802, 17.848], [0.663, 9.215, 14.464], [4.96, 4.951, 13.204], [6.934, 8.699, 13.517]]}, "structure_after_r2SCAN": {"cell_angstrom": [10.5, 10.5, 29.0], "elements": "O Si O Si O O O Si Si Si Si O O O O O O O Si O O O O O O O O Si Si O O O Si Si Si Si O O O O O Si O Si Si O O Si O O O Si Si Si O O Si O O O O O O O O O O Si Si O O Si O O O O Hf O Hf O Hf O O O O O O O Hf O O O O Hf O Hf Hf Hf Hf Hf O O O O O O O O Hf Hf O O O O O O O O Hf Hf O O Hf O Hf O O Hf O Hf O Hf O O Hf O Hf O Hf Hf O Hf O O O O O Yb O O O Yb O Yb Yb Yb O O O O Yb Yb Yb O", "tags": "11100011011101111000110011011101001011001111000111100000000100000100000112211211111112122112122122112222121111211122211212222222211211212212112211111111111111111111", "positions_angstrom": [[8.055, 7.113, 11.788], [2.312, 7.782, 16.332], [7.028, 4.754, 13.802], [8.991, 2.382, 6.347], [5.299, 9.043, 7.246], [9.316, 6.219, 5.261], [1.474, 0.802, 13.421], [8.349, 1.177, 11.712], [4.609, 7.704, 7.829], [2.325, 3.13, 11.13], [7.615, 3.971, 12.558], [1.751, 0.104, 10.468], [9.418, 9.768, 7.609], [9.774, 0.516, 11.96], [7.006, 5.43, 9.599], [4.452, 8.784, 11.786], [4.51, 4.955, 9.504], [3.86, 3.095, 8.134], [1.38, 1.75, 6.706], [6.755, 5.609, 5.254], [0.967, 2.3, 11.398], [4.687, 7.732, 9.464], [10.026, 8.776, 5.26], [5.055, 3.831, 5.995], [6.237, 4.069, 11.554], [6.169, 2.859, 9.278], [8.08, 2.36, 7.701], [3.798, 7.58, 10.891], [9.321, 6.128, 11.432], [0.881, 9.247, 12.251], [10.437, 7.407, 7.459], [7.973, 2.409, 12.726], [5.292, 5.45, 5.927], [2.692, 6.386, 6.278], [2.686, 0.953, 9.448], [8.342, 5.941, 8.887], [4.05, 6.279, 11.76], [9.574, 5.705, 9.859], [0.071, 2.704, 6.62], [8.96, 0.892, 5.643], [2.092, 4.236, 9.901], [0.936, 0.65, 11.86], [8.992, 4.694, 12.11], [0.829, 8.148, 11.088], [9.948, 10.167, 6.11], [8.339, 5.241, 7.446], [8.464, 3.611, 5.428], [7.284, 1.748, 8.924], [8.297, 1.608, 10.151], [2.256, 7.768, 10.441], [3.764, 7.065, 16.288], [4.161, 2.634, 6.612], [5.199, 0.071, 7.761], [8.218, 5.172, 5.827], [0.951, 0.298, 6.108], [2.693, 2.35, 5.941], [10.4, 7.28, 5.828], [2.547, 5.174, 7.371], [3.906, 0.121, 8.74], [10.314, 8.6, 9.875], [8.208, 7.57, 8.728], [5.4, 6.366, 7.294], [3.919, 6.022, 5.244], [6.625, 0.3, 8.469], [1.715, 1.569, 8.27], [3.364, 2.064, 10.417], [4.995, 1.237, 6.635], [9.597, 8.398, 8.458], [3.162, 4.442, 8.699], [3.12, 7.67, 7.172], [1.366, 6.71, 5.426], [5.919, 4.307, 9.942], [3.022, 3.565, 12.515], [0.876, 10.246, 23.536], [0.877, 6.748, 23.54], [9.572, 5.053, 17.589], [3.816, 4.869, 19.377], [0.874, 3.246, 23.536], [6.465, 0.147, 14.268], [9.597, 6.767, 19.98], [3.553, 8.628, 19.423], [-0.451, 8.186, 17.954], [4.308, 3.048, 19.89], [1.416, 1.516, 18.505], [4.582, 10.278, 19.924], [3.281, 4.999, 21.526], [4.215, 6.776, 19.923], [8.531, 5.004, 21.525], [2.027, 8.497, 23.112], [9.231, 1.859, 17.681], [5.324, 6.652, 14.291], [8.534, 8.496, 21.527], [7.568, 6.617, 16.212], [2.023, 1.497, 23.109], [5.802, 1.499, 21.723], [9.68, 6.822, 16.578], [-0.559, 10.246, 22.007], [4.692, 6.748, 22.011], [5.856, 6.875, 17.216], [8.534, 8.371, 19.304], [8.528, 1.503, 21.524], [0.556, 4.999, 21.722], [8.567, 10.25, 23.475], [8.565, 3.251, 23.476], [5.136, 8.518, 18.136], [8.569, 6.748, 23.482], [7.79, 9.249, 17.514], [4.637, 0.739, 13.944], [0.708, 10.08, 18.369], [8.557, 5.072, 19.369], [5.806, 5.0, 21.72], [6.918, 0.678, 18.858], [7.229, 3.612, 19.321], [2.218, 8.613, 17.751], [3.277, 1.498, 21.526], [6.128, 6.748, 23.539], [3.318, 10.249, 23.484], [9.665, 10.153, 19.727], [8.61, 10.804, 16.559], [7.273, 1.499, 23.108], [2.114, 10.034, 19.773], [3.318, 6.746, 23.48], [7.277, 8.497, 23.11], [0.561, 8.498, 21.72], [2.023, 4.996, 23.11], [6.125, 3.25, 23.537], [5.808, 8.497, 21.722], [4.688, 3.249, 22.01], [6.127, 10.247, 23.537], [8.218, 1.956, 19.451], [0.126, 10.311, 16.42], [4.689, 10.247, 22.011], [1.675, 3.211, 15.91], [2.236, 4.499, 18.365], [-0.562, 3.249, 22.007], [1.25, 6.528, 16.303], [7.275, 4.999, 23.11], [0.552, 1.498, 21.72], [3.233, 1.322, 19.374], [-0.56, 6.749, 22.01], [4.872, 5.204, 17.701], [5.695, 10.402, 17.49], [3.283, 8.504, 21.529], [3.315, 3.248, 23.479], [7.263, 6.746, 18.825], [9.571, 7.644, 14.776], [4.033, 0.936, 17.616], [2.959, 2.182, 14.333], [6.767, 1.029, 16.093], [2.196, 8.697, 14.998], [0.216, 6.816, 11.833], [6.574, 8.731, 11.382], [7.12, 0.165, 11.968], [7.465, 6.928, 14.113], [3.006, 4.867, 16.311], [4.32, 8.479, 14.12], [-0.696, 3.4, 19.852], [5.564, 9.331, 15.655], [8.624, 10.46, 14.598], [4.124, 3.894, 14.893], [0.477, 3.258, 17.684], [0.174, 9.578, 14.33], [4.796, 4.904, 13.21], [6.527, 8.751, 13.424]]}, "run_times": ["melt and quench of 2 cells with the learned potential PET-MAD, 64 runs (164 atoms): 2,050 to 5,884 s each on 4 vCPUs (AMD EPYC, Intel Xeon).", "r²SCAN relaxation in VASP, 128 runs (164 atoms): 921 to 14,231 s each on 16 vCPUs (AMD EPYC, Intel Xeon).", "HSE06 single point in VASP, 4 runs (164 atoms): 1,206 to 1,840 s each on 16 vCPUs (AMD EPYC)."]}